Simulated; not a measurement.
{"formula": "La2ScAs2", "space_group": "P4/mbm", "property": "magnetic ground state among collinear orders", "method": {"name": "r²SCAN+rVV10", "program": "dft", "known_error": "On metals with no moment on V to Ni or in an f shell in our tests, it told rightly whether a magnet has a net moment or is an antiferromagnet in 4 of 7, gave moments to 7 of 18 that have no magnetic order, and made weak magnets' moments several times too large. Its competing phases and elements may have used any of our builds. Put on one zero, their energies agreed within 0.13 meV per atom in nine of ten, but about one magnetic run in fifty ended in another state."}, "notes": ["The moments are spins alone, and a site's is that within a sphere whose radius is about 0.4 of its atom's shortest bond.", "The polarisation is averaged over about 0.1 eV."], "caution": "Some of these results are doubtful; see the notes after them.", "values": {"magnetic_order": "ferromagnetic", "kind_of_order_is_decided_in_this_method": true, "net_moment_μB_per_formula_unit": 0.61, "magnetisation_T": 0.055, "site_moments_μB": {"La": 0.05, "Sc": 0.22}, "spin_polarisation_at_fermi_level_percent": 47, "list_of_orders": [{"order": "parallel spins", "energy_meV_per_magnetic_atom": 0}, {"order": "no moments", "energy_meV_per_magnetic_atom": 5.2}]}, "structure": {"cell": {"a": 7.818, "c": 4.219}, "sites": [["La", "4g", 0.1497, 0.6497, 0], ["Sc", "2b", 0, 0, 0.5], ["As", "4h", 0.3387, 0.8387, 0.5]], "relaxed_in": "r²SCAN+rVV10", "starting_structure": "a calculated one from the Alexandria database"}, "ground_state": {"method": "r²SCAN+rVV10", "program": "dft", "energy_above_hull_meV_per_atom": 81}, "notes_on_the_results": {"notes": ["By their coarse meshes of k-points, the list's energies can be several meV off.", "DFT often gives a metal weak moments that the real one lacks, so this one's may not be real.", "This is the lowest state found from seven collinear starts. The list's distances and energies, per Sc, are from rougher runs with fewer k-points, on the structure relaxed from parallel spins. With the full k-points, and relaxed only where that promised a gain, the best other state lies 9.6 meV per Sc higher."]}}